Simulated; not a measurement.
{"formula": "MoCr5Ge2", "space_group": "P-4m2", "property": "Bader charges", "method": {"name": "r²SCAN, with Bader's analysis of the density", "program": "our DFT code", "known_error": "In our tests on over 100 crystals, our DFT code's and VASP's mean charges of an element differed by 0.01 e in the median, and by about 0.3 e at most, in perchlorates, where our DFT code's match a calculation with all the electrons."}, "notes": ["Sites are numbered by element in the order of the structure's list, and are given only where an element's atoms differ by 0.05 e or more.", "A range is over the atoms of one site, which the magnetic order or its distortion makes unlike.", "A Bader charge is not an oxidation state: in a salt it's usually smaller, and in an alloy it also counts how the atoms share the space.", "Our own script averages the atoms' charges, and gives any maximum of the density on a bond between two like atoms of a non-metal or metalloid to those atoms.", "Electrons between the atoms, as in an electride, count as an atom's unless the density has a maximum there.", "The remaining notes are on the crystal's structure and ground state.", "r²SCAN puts the magnetic metals Cr, Fe and Co too low in energy beside many of their compounds, so one that has been made can seem unstable, most of all where that element is among its competing phases.", "r²SCAN can give a metal moments that are too large, or that the real one lacks, and can choose the wrong order."], "caution": "The crystal's structure or ground state is in some doubt; see the notes after the results.", "values": {"mean_charges_e": {"Mo": -0.02, "Cr": 0.35, "Ge": -0.87}, "charges_of_unlike_sites_e": {"Cr1": 0.39, "Cr2": {"from": 0.32, "to": 0.39}}, "mean_basin_volumes_Å3": {"Mo": 14.8, "Cr": 10.9, "Ge": 15.3}}, "structure": {"cell": {"a": 4.626, "c": 4.679}, "sites": [["Mo", "1a", 0, 0, 0], ["Cr", "1d", 0, 0, 0.5], ["Cr", "4k", 0.2533, 0.5, 0.2455], ["Ge", "2g", 0, 0.5, 0.7359]], "relaxed_in": "r²SCAN", "starting_structure": "a calculated one from the Open Quantum Materials Database"}, "ground_state": {"method": "r²SCAN", "program": "our DFT code", "energy_above_hull_meV_per_atom": 129, "magnetic_order": "antiferromagnetic"}, "notes_on_the_results": {"notes": ["The remaining notes are on the crystal's structure and ground state.", "In its magnetic order, a distortion shifts atoms by up to 0.01 Å, which is averaged out in the structure that is given."]}, "run_times": {"this_property": ["Our DFT code, r²SCAN single point with Bader charges (32 atoms, 256 k-points, spin-polarised): 10 min on 16 vCPUs (AMD EPYC)."]}}